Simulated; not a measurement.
{"formula": "PdCu6Zn", "space_group": "P-6m2", "property": "Bader charges", "method": {"name": "r²SCAN, with Bader's analysis of the density", "program": "our DFT code", "known_error": "In our tests on over 100 crystals, our DFT code's and VASP's mean charges of an element differed by 0.01 e in the median, and by about 0.3 e at most, in perchlorates, where our DFT code's match a calculation with all the electrons."}, "notes": ["A Bader charge is not an oxidation state: in a salt it's usually smaller, and in an alloy it also counts how the atoms share the space.", "Our own script averages the atoms' charges, and gives any maximum of the density on a bond between two like atoms of a non-metal or metalloid to those atoms.", "Electrons between the atoms, as in an electride, count as an atom's unless the density has a maximum there."], "values": {"mean_charges_e": {"Pd": -0.43, "Cu": 0.03, "Zn": 0.25}, "mean_basin_volumes_Å3": {"Pd": 15.6, "Cu": 11.6, "Zn": 11.9}}, "structure": {"cell": {"a": 5.167, "c": 4.21}, "sites": [["Pd", "1a", 0, 0, 0], ["Cu", "3j", 0.5014, 0.4986, 0], ["Cu", "3k", 0.8297, 0.1703, 0.5], ["Zn", "1d", "1/3", "2/3", 0.5]], "relaxed_in": "r²SCAN", "starting_structure": "a calculated one from the Alexandria database"}, "ground_state": {"method": "r²SCAN", "program": "our DFT code", "energy_above_hull_meV_per_atom": 76, "magnetic_order": "none"}, "run_times": {"this_property": ["Our DFT code, r²SCAN single point with Bader charges (8 atoms, 1,200 k-points): 61 s on 4 vCPUs (Intel Xeon)."]}}